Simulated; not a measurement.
{"formula": "Ba2CaCuNi2F14", "space_group": "C2/c", "property": "orbital make-up of the electronic states", "method": {"name": "r²SCAN+U (U = 3 eV on Cu and 2.4 eV on Ni), with Löwdin's projections of the states", "program": "our DFT code", "known_error": "In our tests on eleven compounds of Cr to Ni, VASP's U, which acts on other orbitals than our DFT code's, gave the d states 1 to 9 points more of the valence edge, in one made the lowest empty state another band's, and moved the d states' centre up by up to 0.4 eV and the anion's p down by up to 0.6 in the five where those were compared, while another choice of orbitals often changes a share by 10 to 60% of itself."}, "notes": ["Our DFT code projects the states on free atoms' orbitals, made orthogonal by Löwdin's method, and our own script averages over energy, so counts and shares are approximate.", "A shell's centre is the mean energy of the middle 80% of its filled states, over all its element's atoms, and its marks are the means around their 10% and 90% points. Its count includes its share of the bonds, so a formally empty shell has one too.", "What a shell has below the lowest energy that is counted, as in the 2s bands of N, O and F, is left out, so its count can be short.", "Energies are from the valence-band top, and states are counted down to −12 eV, or −17 for Ba 5p. A shell may have gaps between its marks, so its centre is a mean and needn't be a level. Weight in a distant band can pull a mark far out, and the centre too.", "The U lowers the filled states of the shell that it acts on and raises the empty ones, so these figures depend on its size.", "The shares of the highest filled and the lowest empty state are means over any states that are degenerate with them. Those within 0.3 eV can differ, since a flatter band nearby can outweigh that state.", "The rest of the states lies in shells that aren't named, such as most elements' outer s, or in no orbital, as between the atoms. Most metals' empty p shells aren't projected on, so their neighbours' counts and shares take in part of that weight.", "The empty d shells of Ba and Ca are projected on for the shares, and not for the counts.", "The d shells of Ba and Ca are wide enough to take in part of the neighbours' states, so their weight in the filled states can be too high.", "These states are calculated without spin–orbit coupling, which would split Ba 5p.", "The remaining notes are on the crystal's structure and ground state.", "In our tests on five chlorides and bromides, the gap in r²SCAN with a U was up to 1.5 eV too narrow. We have tested no fluoride, whose gap may be several eV too narrow.", "r²SCAN+U can choose the wrong magnetic order, or give one to a crystal that really has none.", "Where Cu is beyond divalent, the gap and the moments can be false: r²SCAN with a U gave both to LaCuO₃, whose films are paramagnetic metals (Wang et al., arXiv:2504.07369, 2025)."], "caution": "The crystal's structure or ground state is in some doubt; see the notes after the results.", "values": {"filled_shells": {"Ba 5p": {"electrons_per_atom": 6.0, "centre_eV": -9.68, "lower_mark_eV": -9.8, "upper_mark_eV": -8.6}, "Cu 3d": {"electrons_per_atom": 9.1, "centre_eV": -2.52, "lower_mark_eV": -4.9, "upper_mark_eV": -0.6}, "Ni 3d": {"electrons_per_atom": 7.9, "centre_eV": -3.43, "lower_mark_eV": -5.5, "upper_mark_eV": -1.2}, "F 2p": {"electrons_per_atom": 5.7, "centre_eV": -2.84, "lower_mark_eV": -4.9, "upper_mark_eV": -1.3}}, "shares_within_0.3_eV_of_the_valence_band_top_percent": {"Cu 3d": 52, "F 2p": 37, "Ni 3d": 8, "the rest": 3}, "shares_within_0.3_eV_of_the_conduction_band_bottom_percent": {"Ni 3d": 52, "F 2p": 44, "Cu 3d": 1, "Ba 5d": 1, "the rest": 2}, "shares_of_the_highest_filled_state_percent": {"Cu 3d": 45, "F 2p": 41, "Ni 3d": 11, "the rest": 3}, "shares_of_the_lowest_empty_state_percent": {"Ni 3d": 52, "F 2p": 43, "Ba 5d": 1, "Cu 3d": 1, "the rest": 3}}, "structure": {"cell": {"a": 13.583, "b": 5.312, "c": 14.655, "beta": 93.75}, "sites": [["Ba", "8f", 0.1909, 0.4502, 0.1222], ["Ca", "4e", 0, 0.927, 0.25], ["Cu", "4a", 0, 0, 0], ["Ni", "8f", 0.1217, 0.4886, 0.3773], ["F", "8f", 0.0042, 0.4374, 0.6571], ["F", "8f", 0.0599, 0.0593, 0.1183], ["F", "8f", 0.0848, 0.2881, 0.4848], ["F", "8f", 0.1243, 0.2184, 0.2996], ["F", "8f", 0.1296, 0.2333, 0.9516], ["F", "8f", 0.1596, 0.2842, 0.7747], ["F", "8f", 0.2484, 0.4343, 0.412]], "relaxed_in": "r²SCAN+U (U = 3 eV on Cu and 2.4 eV on Ni)", "starting_structure": "a calculated one from the Alexandria database"}, "ground_state": {"method": "r²SCAN+U", "program": "our DFT code", "energy_above_hull_meV_per_atom": 0, "magnetic_order": "antiferromagnetic", "kind_of_order_is_decided_in_this_method": false}, "notes_on_the_results": {"notes": ["The highest energy at which Ba 5p holds most of the states is −9.55 eV, and the next band begins 3.60 eV above that.", "The remaining notes are on the crystal's structure and ground state.", "The crystal's relaxation began in space group P1 with 40 atoms in the primitive cell, and ended within 0.03 Å of the higher symmetry of space group C2/c.", "The magnetic order is undecided, since the lowest states are too close to rank with confidence.", "The electrons with a U may settle in several states, and this is the lowest that a search found in this cell."]}, "run_times": {"this_property": ["Our DFT code, r²SCAN+U single point with density of states, 2 runs (40 atoms, 60 k-points, 352-point k-mesh for the density of states, spin-polarised): 16 to 17 min each on 16 vCPUs (AMD EPYC).", "Of these, the runs added for the analysis of the shells (methods run: r²SCAN+U) used 4.4 vCPU-hours.", "Of these, the runs added for the analysis of the band edges (methods run: r²SCAN+U) used 4.4 vCPU-hours.", "A calculation may also rest on runs that weren't added for it."]}}